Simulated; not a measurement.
{"formula": "VW6Mo5", "space_group": "Immm", "property": "relaxed structure and formation energy", "method": {"name": "r²SCAN", "program": "dft", "known_error": "On alloys and other crystals with few anions or none in our tests, it missed measured formation enthalpies by 0.05 eV per atom and volumes by 1.5% on average. Its competing phases and elements may have used any of our builds. Put on one zero, their energies agreed within 0.13 meV per atom in nine of ten, but about one magnetic run in fifty ended in another state."}, "notes": ["A learned potential took the relaxation's first steps, and DFT finished it. No distortion of lower symmetry was looked for, except any that an order of spins or orbitals brings, so the crystal may be unstable against one.", "The values with spin–orbit coupling rest on a further run, with no atom moved. All the others leave it out.", "The hull is built from a list of measured and predicted phases of these elements, in the same method. Most of those were relaxed by a learned potential and then loosely by DFT, which in a few left the potential's cell as it was.", "In our tests the cohesive energies of 22 transition metals missed by 0.4 eV per atom on average, and a compound carries its elements' errors in proportion.", "The states at the Fermi level are averaged over about 0.1 eV.", "A label such as W1 counts that element's sites, in the structure's order.", "The formation energy is relative to bcc V, bcc W and bcc Mo.", "Our list of phases has no other structure of this formula, so none was compared."], "structure": {"cell": {"a": 4.45, "b": 6.285, "c": 13.346}, "sites": [["V", "2a", 0, 0, 0], ["W", "4h", 0, 0.2525, 0.5], ["W", "8l", 0, 0.2487, 0.1657], ["Mo", "2d", 0.5, 0, 0.5], ["Mo", "4i", 0, 0, 0.3334], ["Mo", "4j", 0.5, 0, 0.1659]], "relaxed_in": "r²SCAN", "before_relaxation": {"source": "a calculated one from the Alexandria database", "space_group": "Immm", "cell": {"a": 4.471, "b": 6.33, "c": 13.406}, "sites": [["V", "2a", 0, 0, 0], ["W", "4h", 0, 0.2526, 0.5], ["W", "8l", 0, 0.2485, 0.1656], ["Mo", "2d", 0.5, 0, 0.5], ["Mo", "4i", 0, 0, 0.3334], ["Mo", "4j", 0.5, 0, 0.1661]]}}, "values": {"formation_energy_eV_per_atom": -0.039, "energy_above_hull_meV_per_atom": 7, "cohesive_energy_eV_per_atom": 6.76, "band_gap_eV": 0.0, "states_at_fermi_level_per_eV_per_atom": 0.44, "unenhanced_sommerfeld_coefficient_mJ_per_K2_per_mol_of_atoms": 1.04, "density_g_per_cm3": 14.53, "volume_Å3_per_atom": 15.55, "magnetic_order": "none", "formation_energy_with_spin_orbit_eV_per_atom": -0.032, "band_gap_with_spin_orbit_eV": 0.0, "states_at_fermi_level_with_spin_orbit_per_eV_per_atom": 0.42, "dimensions_of_bonding": 3, "is_polar": false, "nearest_neighbours_Å": {"V–W": 2.71, "W–Mo": 2.71}, "neighbours": {"V": "8 W (4 at 2.71 and 4 at 2.72 Å) and 6 Mo at 3.14 Å", "W1": "6 Mo (2 at 2.71 and 4 at 2.73 Å), 2 V at 2.72 Å and 6 W (1 at 3.11, 4 at 3.14 and 1 at 3.17 Å)", "W2": "1 V at 2.71 Å, 7 Mo (3 at 2.72, 3 at 2.73 and 1 at 2.75 Å) and 6 W (1 at 3.13, 2 at 3.14 and 3 at 3.16 Å)", "Mo1": "8 W (4 at 2.72 and 4 at 2.73 Å), 2 V at 3.14 Å and 4 Mo at 3.15 Å", "Mo2": "8 W at 2.73 Å and 6 Mo (2 at 3.14 and 4 at 3.15 Å)", "Mo3": "8 W (2 at 2.71, 4 at 2.72 and 2 at 2.75 Å), 2 V at 3.14 Å and 4 Mo (2 at 3.14 and 2 at 3.15 Å)"}, "lowest_mixture_of_other_formulas": [{"formula": "VW5Mo6", "space_group": "Immm", "share_of_atoms": 0.818, "formation_energy_eV_per_atom": -0.048, "structure_is_from": "Alexandria"}, {"formula": "VW7", "space_group": "P4/mmm", "share_of_atoms": 0.121, "formation_energy_eV_per_atom": -0.056, "structure_is_from": "OQMD"}, {"formula": "W7Mo", "space_group": "R-3m", "share_of_atoms": 0.061, "formation_energy_eV_per_atom": -0.003, "structure_is_from": "Alexandria"}], "energy_above_that_mixture_meV_per_atom": 7}, "notes_on_the_results": {"notes": ["The relaxed crystal is itself among the listed phases, one from Alexandria.", "No lower state came from starting with parallel or opposed spins."]}, "run_times": {"relaxation_and_ground_state": ["The learned potential PET-OMat, first guess at the structure, which DFT may not use (12 atoms): 7 s on 4 vCPUs (AMD EPYC).", "r²SCAN single point, 9 runs (12 atoms): from 11 s (192 k-points, light settings) to 29 s (480 k-points) on 4 vCPUs (AMD EPYC), summing to 2.7 min.", "r²SCAN single point, 4 runs (24 atoms, spin-polarised, light settings): from 19 s (100 k-points) to 27 s (120 k-points) on 16 vCPUs (AMD EPYC), summing to 97 s.", "r²SCAN relaxation, 2 runs (12 atoms, 4 steps): 7 s (192 k-points) and 17 s (480 k-points) on 16 vCPUs (AMD EPYC).", "r²SCAN single point with band energies (12 atoms, 243 k-points, bands at 220 k-points): 12 s on 16 vCPUs (AMD EPYC).", "r²SCAN single point with density of states (12 atoms, 135 k-points, 1,080-point k-mesh for the density of states): 16 s on 16 vCPUs (AMD EPYC).", "r²SCAN+SOC single point with density of states (12 atoms, 135 k-points, 1,080-point k-mesh for the density of states): 41 s on 16 vCPUs (AMD EPYC).", "Together these used 62 vCPU-minutes."]}}